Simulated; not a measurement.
{"formula": "Ba(AsF6)2", "space_group": "P-1", "property": "spin–orbit splittings at the band edges", "method": {"name": "r²SCAN with spin–orbit coupling", "program": "dft", "known_error": "In our tests on 11 semiconductors with no atom heavier than tellurium, r²SCAN's split-off energies were typically 5% under the measured ones (in Carrier and Wei, arXiv:cond-mat/0403409), while its gaps are usually too narrow, and its spin splittings have had only one test against measurement (Sakano et al., arXiv:1205.3005)."}, "notes": ["The bands, and so the gap, were made self-consistent with spin–orbit coupling, with no atom moved.", "The crystal has an inversion, which with time reversal keeps every level twofold, so no band's spins are split.", "The remaining notes are on the crystal's structure and ground state.", "The gap of a halide in r²SCAN+rVV10 is typically 25 to 35% too narrow, by our tests."], "values": {"r²SCAN_gap_without_the_coupling_eV": 6.42, "r²SCAN_gap_with_the_coupling_eV": 6.42, "valence_top_at": "Γ", "conduction_bottom_at": "Γ", "valence_spin_splitting_meV": 0, "valence_spin_splitting_coefficient_α_eV_Å": 0, "conduction_spin_splitting_meV": 0, "conduction_spin_splitting_coefficient_α_eV_Å": 0}, "structure": {"cell": {"a": 4.813, "b": 4.819, "c": 8.67, "alpha": 101.64, "beta": 92.55, "gamma": 96.72}, "sites": [["Ba", "1a", 0, 0, 0], ["As", "2i", 0.3964, 0.3121, 0.7236], ["F", "2i", 0.1362, 0.4622, 0.8466], ["F", "2i", 0.178, 0.9894, 0.6974], ["F", "2i", 0.2463, 0.4035, 0.5648], ["F", "2i", 0.34, 0.8387, 0.3708], ["F", "2i", 0.3947, 0.3582, 0.2182], ["F", "2i", 0.4702, 0.7791, 0.0974]], "relaxed_in": "r²SCAN+rVV10", "starting_structure": "a calculated one from the Open Quantum Materials Database"}, "ground_state": {"method": "r²SCAN+rVV10", "program": "dft", "energy_above_hull_meV_per_atom": 0, "magnetic_order": "none"}, "notes_on_the_results": {"notes": ["Without the coupling, neither edge is a threefold level that lies clear of the other bands, so no split-off energy is given.", "The remaining notes are on the crystal's structure and ground state.", "The crystal's relaxation began in space group P1 with 15 atoms in the primitive cell, and ended within 0.03 Å of the higher symmetry of space group P-1."]}, "run_times": {"this_property": ["r²SCAN single point (15 atoms, 48 k-points): 12 s on 4 vCPUs (AMD EPYC).", "r²SCAN single point (15 atoms, 216 k-points): 12 s on 16 vCPUs (AMD EPYC).", "r²SCAN single point with band energies (15 atoms, 48 k-points, bands at 174 k-points): 12 s on 16 vCPUs (AMD EPYC).", "r²SCAN single point with band energies (15 atoms, 48 k-points, bands at 7 k-points): 11 s on 4 vCPUs (AMD EPYC).", "r²SCAN+SOC single point with band energies (15 atoms, 48 k-points, with a search for the band edges over many further k-points): 13 s on 16 vCPUs (AMD EPYC).", "Together these used 11 vCPU-minutes."]}}